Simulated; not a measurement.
{"formula": "Cs2LiPuI6", "space_group": "C2/m", "property": "effective masses", "method": {"name": "r²SCAN+rVV10 without spin–orbit coupling or phonons, as the bare bands' conductivity masses, averaged over each edge's carriers at 300 K", "program": "The DFT code and BoltzTraP2 26.3.1"}, "notes": ["A carrier's mass is the harmonic mean over directions.", "The distance to the next band is the least at one k-point, among the states within 0.1 eV of the edge.", "The moments are held in their order, which a real crystal may have lost at 300 K. Another order, even of nearly the same energy, can halve or double a heavy mass.", "Values are capped at 50 mₑ. A heavier mass is only rough, and the interpolation's noise can make it far too light.", "In reality an actinide's 5f bands are much changed by spin–orbit coupling and by correlation, which are left out, so the figures for any edge that is made of them are only a rough guide.", "The remaining notes are on the crystal's structure and ground state.", "A partly filled 5f shell has several states in r²SCAN, and a calculation can end in one that is up to 0.1 eV per atom above the lowest, with another gap and another ranking of the magnetic orders. An order of the 5f electrons can distort a crystal far more here than it really does: in our tests it strained a cubic one by 3.5%.", "r²SCAN puts the filled 5f levels of plutonium too high and the empty ones too low, so the real gap may be much wider than r²SCAN's, as it was by 1.5 to 2 eV in our tests of three dioxides.", "With spin–orbit coupling a gap in r²SCAN+rVV10 is usually too narrow, so it needn't be nearer the real one than the gap without.", "r²SCAN+rVV10 can choose the wrong magnetic order, or give one to a crystal that really has none."], "caution": "Some of these results are doubtful; see the notes after them.", "values": {"electron_mass_mₑ": 30, "electron_masses_by_direction_mₑ": {"along b": 11, "at 2° from the normal to the bc plane": "over 50", "at 2° from c": "over 50"}, "electron_density_of_states_mass_mₑ": 16, "effective_density_of_conduction_states_at_300_K_per_cm3": 1.7e+21, "distance_to_the_next_conduction_band_of_its_spin_eV": 0.0, "hole_mass_mₑ": "over 50", "hole_masses_by_direction_mₑ": {"along b": "over 50", "at 14° from [10−1]": "over 50", "at 23° from [101]": "over 50"}, "hole_density_of_states_mass_mₑ": 19, "effective_density_of_valence_states_at_300_K_per_cm3": 2.1e+21, "distance_to_the_next_valence_band_of_its_spin_eV": 0.12}, "structure": {"cell": {"a": 14.302, "b": 8.311, "c": 7.198, "beta": 94.5}, "sites": [["Cs", "4i", 0.3359, 0, 0.2573], ["Li", "2a", 0, 0, 0], ["Pu", "2c", 0, 0, 0.5], ["I", "4i", 0.1696, 0, 0.7902], ["I", "8j", 0.0862, 0.2551, 0.2569]], "relaxed_in": "r²SCAN+rVV10", "starting_structure": "a calculated one from the Alexandria database"}, "ground_state": {"method": "r²SCAN+rVV10", "program": "dft", "energy_above_hull_meV_per_atom": 0, "magnetic_order": "antiferromagnetic", "kind_of_order_is_decided_in_this_method": false}, "notes_on_the_results": {"notes": ["Electrons: 11.0 mₑ along b, 120 at 2° from the normal to the bc plane and 1200 at 2° from c, with a harmonic mean of 29.9. Their density-of-states mass, with all bands and valleys, is 16.4 mₑ. At the edge's own wavevector, the next band of its spin lies 0.03 eV higher. Among the states within 0.1 eV of the edge, that vertical distance falls to zero.", "Holes: 650 mₑ along b, 2400 at 14° from [10−1] and 7800 at 23° from [101], with a harmonic mean of 1500. Their density-of-states mass, with all bands and valleys, is 19.1 mₑ. At the edge's own wavevector, the next band of its spin lies 0.22 eV lower. Among the states within 0.1 eV of the edge, that vertical distance falls to about 0.12 eV.", "The gap of these bands, 1.03 eV, is well under HSE06's, 3.12, so their edges may be other states than the real ones, or have other shapes.", "The magnetic cell is twice as large as the crystal's primitive cell. That folds the bands, so the next band can be the same one, brought from another wavevector.", "The interpolation failed our checks on a uniform k-mesh of 60 points, so these masses are from one of 160, with any finer points near the band edges.", "The remaining notes are on the crystal's structure and ground state.", "The crystal's relaxation began in space group P-3m1 with 10 atoms in the primitive cell, and didn't keep that symmetry.", "The ground state's moments on plutonium are the spins alone, without the orbital moments that spin–orbit coupling brings. The real moments on plutonium, and their order, may be quite different, or they may vanish.", "The magnetic order is undecided, since the lowest states are too close to rank with confidence.", "The ground state's band edges weren't searched for again with spin–orbit coupling, so its gap with that may be too wide."], "on_the_method": {"known_error": "We have no test on magnets or on bands as narrow as its electrons' and holes', whose masses depend strongly on the functional, and whose real carriers often hop as small polarons."}}, "run_times": {"this_property": ["r²SCAN+rVV10 single point with band energies, 11 runs (20 atoms, 72 k-points, spin-polarised): from 84 s (bands at 1 k-point) to 14 min (bands at 320 k-points) on 16 vCPUs, summing to 63 min.", "BoltzTraP2, band interpolation and Boltzmann transport, 2 runs (20 atoms, 10 bands): 5 s (71 irreducible k-points) and 6 s (401 irreducible k-points) on 4 vCPUs (AMD EPYC).", "Together these used 17 vCPU-hours."]}}